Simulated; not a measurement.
{"formula": "Ba3Au4Ga4", "space_group": "Immm", "property": "electric field gradients and quadrupole couplings", "method": {"name": "r²SCAN", "program": "dft", "known_error": "These runs use's own PAW data, which differ from the ground state's."}, "notes": ["The gradients are for atoms at rest. Vzz is the tensor's principal value of largest size. A coupling is the size of eQVzz/h, for the isotope's tabulated quadrupole moment Q (Stone, IAEA, INDC(NDS)-0833, 2021). A site's number counts its element's sites in the structure's order.", "Spin–orbit coupling is left out, which can move the gradients at and beside Au. In our tests it moved some heavy elements' by next to nothing, and Bi's in Bi₂Se₃ by over half."], "caution": "Some of these results are doubtful; see the notes after them.", "structure": {"cell": {"a": 4.597, "b": 4.628, "c": 26.705}, "sites": [["Ba", "2a", 0, 0, 0], ["Ba", "4j", 0.5, 0, 0.3496], ["Au", "4i", 0, 0, 0.4455], ["Au", "4j", 0.5, 0, 0.1991], ["Ga", "4i", 0, 0, 0.2499], ["Ga", "4j", 0.5, 0, 0.1012]], "relaxed_in": "r²SCAN", "starting_structure": "a calculated one from the Alexandria database"}, "values": {"sites": {"Ba1": {"Vzz_1e21_V_per_m2": -7.09, "asymmetry": 0.8, "isotope": "137Ba", "quadrupole_coupling_size_MHz": 40.5, "highest_NQR_line_MHz": 22.3}, "Ba2": {"Vzz_1e21_V_per_m2": 5.47, "asymmetry": 0.74, "isotope": "137Ba", "quadrupole_coupling_size_MHz": 31.2, "highest_NQR_line_MHz": 17.0}, "Au1": {"Vzz_1e21_V_per_m2": 31.4, "asymmetry": 0.76, "Vzz_axis": "along a", "isotope": "197Au", "quadrupole_coupling_size_MHz": 415, "highest_NQR_line_MHz": 227}, "Au2": {"Vzz_1e21_V_per_m2": -5.39, "asymmetry": 0.77, "Vzz_axis": "along c (towards a neighbouring Ga)", "isotope": "197Au", "quadrupole_coupling_size_MHz": 71.4, "highest_NQR_line_MHz": 39.1}, "Ga1": {"Vzz_1e21_V_per_m2": -1.81, "asymmetry": 0.67, "isotope": "69Ga", "quadrupole_coupling_size_MHz": 7.46, "highest_NQR_line_MHz": 4.0}, "Ga2": {"Vzz_1e21_V_per_m2": 8.42, "asymmetry": 0.43, "isotope": "69Ga", "quadrupole_coupling_size_MHz": 34.8, "highest_NQR_line_MHz": 17.9}}}, "ground_state": {"method": "r²SCAN", "program": "dft", "energy_above_hull_meV_per_atom": 39, "magnetic_order": "none"}, "notes_on_the_results": {"notes": ["At Au2, a coarser mesh of k-points changes the gradient by 14%.", "By Löwdin's projections in the DFT code, Au1's d orbitals hold 9.66 electrons, and dxy + dx²−y² − (dxz + dyz)/2 − dz² is −0.03, with z along the axis of Vzz; Au2's d orbitals hold 9.55 electrons, and dxy + dx²−y² − (dxz + dyz)/2 − dz² is −0.01, with z along the axis of Vzz. These counts move charge from anions to cations, so they compare only between sites with like neighbours, and to about 0.03 electron. A positive imbalance makes Vzz more positive, but uneven p orbitals, which aren't counted, often outweigh it.", "The gradient at Au1 and Au2 is less sure than the known error says. Those of linear gold(I) were 11 to 38% too small, and those of square-planar gold(III) up to 1.9 mm/s off, most of all where the measured one is near zero.", "At Ba1, Ba2, Ga1 and Ga2, a coarser mesh of k-points may change the gradient by up to a quarter, or by 0.04 × 10²¹ V/m² where it is small.", "Where the asymmetry is near 1, Vzz's sign and axis say little."]}, "run_times": {"this_property": ["r²SCAN single point with electric field gradients (11 atoms, 675 k-points): 70 s on 4 vCPUs (Intel Xeon).", "r²SCAN single point with electric field gradients on a coarser k-mesh as a check (11 atoms, 324 k-points): 23 s on 4 vCPUs (Intel Xeon).", "r²SCAN single point (11 atoms, 324 k-points): 66 s on 4 vCPUs (AMD EPYC).", "Together these used 11 vCPU-minutes."]}}